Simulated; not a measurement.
{"formula": "Sr3Al2O6", "space_group": "I4/mmm", "property": "infrared spectrum", "method": {"name": "r²SCAN, from the harmonic vibrations at Γ and the Born charges", "program": "dft", "known_error": "In our tests of r²SCAN on 200 measured infrared and Raman lines of 41 crystals, half of the frequencies were within 1.6% and nine in ten within 7%, soft ones worst, but no intensity was compared with a measurement."}, "notes": ["By symmetry, the optical modes are 4A1g + B1g + 5Eg, seen in Raman spectra alone; 4A2u + 5Eu, seen in infrared spectra alone; and B2u, seen in neither.", "Only a few kinds of bond are examined in naming a mode's motion, so it may also stretch others.", "The lines are at their harmonic, transverse frequencies. Stability away from Γ wasn't calculated. Intensities are areas, averaged over directions and for a mole of the formula as it's written. A relative one has the largest as 100, and is null where symmetry forbids the line. Brackets give the direction of the field that is absorbed. Only the main shares of the kinetic energy are given.", "The remaining notes are on the crystal's structure and ground state.", "The gap in r²SCAN is typically 20 to 30% too narrow, by our tests."], "structure": {"cell": {"a": 3.75, "c": 20.174}, "sites": [["Sr", "2a", 0, 0, 0], ["Sr", "4e", 0, 0, 0.1826], ["Al", "4e", 0, 0, 0.396], ["O", "4e", 0, 0, 0.307], ["O", "8g", 0, 0.5, 0.0858]], "relaxed_in": "r²SCAN", "starting_structure": "a calculated one from the Alexandria database"}, "values": {"infrared_active_lines": 9, "strongest_line_cm-1": 397, "its_intensity_km_per_mol": 3385, "total_intensity_km_per_mol": 7476, "highest_polar_longitudinal_frequency_cm-1": 767, "lines": [{"frequency_cm-1": 100, "symmetry": "Eg", "relative_intensity": null, "raman_active": true, "kinetic_energy": "Sr 73%, O 15%"}, {"frequency_cm-1": 130, "symmetry": "Eu (⊥ c)", "relative_intensity": 2, "raman_active": false, "kinetic_energy": "Sr 97%"}, {"frequency_cm-1": 181, "symmetry": "A1g", "relative_intensity": null, "raman_active": true, "kinetic_energy": "Sr 86%"}, {"frequency_cm-1": 195, "symmetry": "A2u (∥ c)", "relative_intensity": 10, "raman_active": false, "kinetic_energy": "Sr 66%, O 25%"}, {"frequency_cm-1": 208, "symmetry": "Eg", "relative_intensity": null, "raman_active": true, "kinetic_energy": "O 53%, Sr 26%, Al 20%"}, {"frequency_cm-1": 221, "symmetry": "Eu (⊥ c)", "relative_intensity": 39, "raman_active": false, "kinetic_energy": "O 49%, Sr 36%, Al 15%"}, {"frequency_cm-1": 235, "symmetry": "A2u (∥ c)", "relative_intensity": 13, "raman_active": false, "kinetic_energy": "Sr 67%, O 23%"}, {"frequency_cm-1": 247, "symmetry": "B2u", "relative_intensity": null, "raman_active": false, "kinetic_energy": "O 100%"}, {"frequency_cm-1": 264, "symmetry": "A1g", "relative_intensity": null, "raman_active": true, "kinetic_energy": "Al 47%, O 40%"}, {"frequency_cm-1": 293, "symmetry": "B1g", "relative_intensity": null, "raman_active": true, "kinetic_energy": "O 100%"}, {"frequency_cm-1": 306, "symmetry": "Eu (⊥ c)", "relative_intensity": 3, "raman_active": false, "kinetic_energy": "O 88%"}, {"frequency_cm-1": 318, "symmetry": "Eg", "relative_intensity": null, "raman_active": true, "kinetic_energy": "O 93%"}, {"frequency_cm-1": 397, "symmetry": "Eu (⊥ c)", "relative_intensity": 100, "raman_active": false, "kinetic_energy": "Al 58%, O 41%", "motion": "stretches Al–O"}, {"frequency_cm-1": 401, "symmetry": "Eg", "relative_intensity": null, "raman_active": true, "kinetic_energy": "Al 57%, O 43%", "motion": "stretches Al–O"}, {"frequency_cm-1": 524, "symmetry": "A2u (∥ c)", "relative_intensity": 15, "raman_active": false, "kinetic_energy": "O 57%, Al 41%"}, {"frequency_cm-1": 546, "symmetry": "A1g", "relative_intensity": null, "raman_active": true, "kinetic_energy": "O 91%"}, {"frequency_cm-1": 583, "symmetry": "Eg", "relative_intensity": null, "raman_active": true, "kinetic_energy": "O 96%", "motion": "stretches Al–O"}, {"frequency_cm-1": 584, "symmetry": "Eu (⊥ c)", "relative_intensity": 15, "raman_active": false, "kinetic_energy": "O 96%", "motion": "stretches Al–O"}, {"frequency_cm-1": 682, "symmetry": "A2u (∥ c)", "relative_intensity": 24, "raman_active": false, "kinetic_energy": "O 71%, Al 27%", "motion": "stretches Al–O"}, {"frequency_cm-1": 739, "symmetry": "A1g", "relative_intensity": null, "raman_active": true, "kinetic_energy": "O 59%, Al 40%", "motion": "stretches Al–O"}]}, "ground_state": {"method": "r²SCAN", "program": "dft", "energy_above_hull_meV_per_atom": 43, "magnetic_order": "none"}, "notes_on_the_results": {"notes": ["The Born charges, as means over directions and each element's atoms, are 2.44 for Sr, 2.78 for Al and −2.15 for O. A line's dipole needn't follow from the mean Born charges, since their principal values run from 2.02 to 3.16 for Al."]}, "run_times": {"this_property": ["r²SCAN DFPT Γ-point phonons, permittivity and Born charges with their ground state (11 atoms, 100 k-points, further k-points of its own for the field's response): 17 s on 16 vCPUs (AMD EPYC)."]}}